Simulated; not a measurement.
{"formula": "MgMoF5", "space_group": "C2/c", "property": "electric field gradients and quadrupole couplings", "method": {"name": "r²SCAN+U (U = 2.7 eV on Mo)", "program": "dft", "known_error": "In our tests on 74 crystals, none a known magnet or with a U, 83 quadrupole couplings lay typically 10% from the measured ones, but small ones can be far off, and in four salts with nearly degenerate d orbitals Fe's Mössbauer splittings were mostly 1.6 to 3 times too large."}, "notes": ["The gradients are for atoms at rest. Vzz is the tensor's principal value of largest size. A coupling is the size of eQVzz/h, for the isotope's tabulated quadrupole moment Q (Stone, IAEA, INDC(NDS)-0833, 2021). A site's number counts its element's sites in the structure's order.", "The gradients are those of the magnetic state, whose order, uneven filling of the orbitals or slight distortion can give a site a gradient or an asymmetry that the structure's symmetry forbids. Where it makes a site's atoms differ, the largest is given. An NQR line leaves out the hyperfine field of that order, which would split it.", "The remaining notes are on the crystal's structure and ground state.", "The gap in r²SCAN+U may be too narrow, but a U on Mo or W can also open a gap in a crystal that is really a metal.", "r²SCAN+U can choose the wrong magnetic order, or give one to a crystal that really has none."], "caution": "The crystal's structure or ground state is in some doubt; see the notes after the results.", "structure": {"cell": {"a": 8.637, "b": 6.405, "c": 7.533, "beta": 115.15}, "sites": [["Mg", "4e", 0, 0.4783, 0.25], ["Mo", "4a", 0, 0, 0], ["F", "4e", 0, 0.1427, 0.25], ["F", "8f", 0.0198, 0.3112, 0.9488], ["F", "8f", 0.243, 0.4543, 0.3557]], "relaxed_in": "r²SCAN+U (U = 2.7 eV on Mo)", "starting_structure": "a calculated one from the Alexandria database"}, "values": {"sites": {"Mg": {"Vzz_1e21_V_per_m2": -2.36, "asymmetry": 0.33, "Vzz_axis": "towards a neighbouring F", "isotope": "25Mg", "quadrupole_coupling_size_MHz": 11.3, "highest_NQR_line_MHz": 3.33}, "Mo": {"Vzz_1e21_V_per_m2": 9.27, "asymmetry": 0.49, "isotope": "95Mo", "quadrupole_coupling_size_MHz": 4.93, "highest_NQR_line_MHz": 1.42}, "F1": {"Vzz_1e21_V_per_m2": -9.04, "asymmetry": 0.65}, "F2": {"Vzz_1e21_V_per_m2": 8.36, "asymmetry": 0.57}, "F3": {"Vzz_1e21_V_per_m2": 10.2, "asymmetry": 0.09}}}, "ground_state": {"method": "r²SCAN+U", "program": "dft", "energy_above_hull_meV_per_atom": 69, "magnetic_order": "antiferromagnetic"}, "notes_on_the_results": {"notes": ["The remaining notes are on the crystal's structure and ground state.", "In rougher runs, whose k-points may differ, another magnetic order lies only 2.4 meV per Mo above the one that is given, and has a gap in r²SCAN+U that is about 0.3 eV narrower."]}, "run_times": {"this_property": ["r²SCAN+U single point with electric field gradients (14 atoms, 245 k-points, spin-polarised): 26 s on 16 vCPUs (AMD EPYC)."]}}